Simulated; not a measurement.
{"formula": "CaIrSi3", "space_group": "I4mm", "property": "orbital make-up of the electronic states", "method": {"name": "r²SCAN, with Löwdin's projections of the states", "program": "our DFT code", "known_error": "In our tests on 61 crystals, our DFT code and VASP agreed within 0.05 eV on a centre and 1 point on a share nine times in ten, but another choice of orbitals often changes a share by 10 to 60% of itself, and typically moves a centre by 0.1 eV, or by 0.3 for an early metal's d and 0.7 for a metal's p."}, "notes": ["Our DFT code projects the states on free atoms' orbitals, made orthogonal by Löwdin's method, and our own script averages over energy, so counts and shares are approximate.", "A shell's centre is the mean energy of the middle 80% of its filled states, over all its element's atoms, and its marks are the means around their 10% and 90% points. Its count includes its share of the bonds, so a formally empty shell has one too.", "Energies are from the Fermi level, and states are counted down to −12 eV, or −17 for Si 3p. A shell may have gaps between its marks, so its centre is a mean and needn't be a level. Weight in a distant band can pull a mark far out, and the centre too.", "Densities of states are of both spins, and are converged to about 5%, except beside narrow peaks and in dips. Those at the Fermi level are averaged over about 0.1 eV, so beside a steep edge they take in its tail.", "The rest of the states lies in shells that aren't named, such as most elements' outer s, or in no orbital, as between the atoms. Most metals' empty p shells aren't projected on, so their neighbours' counts and shares take in part of that weight.", "The empty d shell of Ca is projected on for the shares, and not for the counts.", "The d shell of Ca is wide enough to take in part of the neighbours' states, so its weight at the Fermi level can be too high.", "These states are calculated without spin–orbit coupling, which would split Ir 5d."], "values": {"filled_shells": {"Ir 5d": {"electrons_per_atom": 8.2, "centre_eV": -3.62, "lower_mark_eV": -5.9, "upper_mark_eV": -1.5}, "Si 3p": {"electrons_per_atom": 2.9, "centre_eV": -3.95, "lower_mark_eV": -8.6, "upper_mark_eV": -0.8}}, "states_at_the_fermi_level_per_eV_per_atom": 0.37, "mean_states_per_eV_per_atom_in_ranges_from_the_fermi_level": {"−1.5 to 0 eV": 0.44, "−0.3 to 0 eV": 0.41, "0 to 0.3 eV": 0.3, "0 to 1.5 eV": 0.26}, "shares_at_the_fermi_level_percent": {"Si 3p": 46, "Ir 5d": 19, "Ca 3d": 13, "the rest": 22}, "states_at_the_fermi_level_per_eV_per_atom_of_its_element": {"Ca 3d": 0.24, "Ir 5d": 0.35, "Si 3p": 0.28}}, "structure": {"cell": {"a": 4.183, "c": 9.885}, "sites": [["Ca", "2a", 0, 0, 0], ["Ir", "2a", 0, 0, 0.3524], ["Si", "2a", 0, 0, 0.5901], ["Si", "4b", 0, 0.5, 0.2406]], "relaxed_in": "r²SCAN", "starting_structure": "a calculated one from the Materials Project"}, "ground_state": {"method": "r²SCAN", "program": "our DFT code", "energy_above_hull_meV_per_atom": 0, "magnetic_order": "none"}, "notes_on_the_results": {"notes": ["Within 1.5 eV of the Fermi level the density of states, per eV and atom and averaged over about 0.1 eV, is highest (0.47) at −0.65 eV. Within 1.5 eV of the Fermi level it is lowest (0.22) at +0.70 eV."]}, "run_times": {"this_property": ["Our DFT code, r²SCAN single point with density of states, 2 runs (5 atoms, 9×9×9 k-mesh, 17×17×17 k-mesh for the density of states): 24 s each on 4 vCPUs (AMD EPYC).", "Of these, the runs added for the analysis of the shells used 96 vCPU-seconds.", "Of these, the runs added for the analysis of the Fermi level used 96 vCPU-seconds."]}}